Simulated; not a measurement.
{"formula": "Cu2HgSnS4", "space_group": "I-42m", "property": "surface energy and work function", "of": {"face": "(1 0 1)", "terminations": ["half a plane of Hg, with S at 0.59 Å beneath it as cut", "half a plane of Hg, with S at 0.59 Å beneath it as cut"]}, "method": {"name": "r²SCAN on a slab", "program": "dft", "known_error": "In our r²SCAN tests, work functions were 0.2 eV too low on average and up to 0.7 (37 faces of 16 crystals), and five elements' mean surface energies within 21% of measurement; compounds' are untested."}, "notes": ["The surface stress is rough: in our test on one face of a metal, it went from 0.8 to 1.9 N/m with the mesh and the thickness.", "The cut leaves half of one plane on each side, and a face that ends in a whole plane can have very different values.", "The cut breaks 5.8 Cu–S (2.31 Å) and 5.8 Hg–S (2.57 Å) bonds per nm², for the two new faces together.", "The slab's two sides end in the same planes, but their atoms may lie differently, so its energy and stress are their means, and any pair of numbers has one for each.", "The slab is bare and stoichiometric. A learned potential (PET-OMat) chose its cut and starting positions, from which r²SCAN relaxed it, with its middle held. A reconstruction may have been missed, and no other thickness was tried.", "The values leave out spin–orbit coupling.", "The remaining notes are on the crystal's structure and ground state.", "r²SCAN puts Cu's and Ag's filled d levels too high, so such a compound's gap is typically 0.6 to 1.1 eV too narrow, and can close."], "caution": "Some of these results are doubtful; see the notes after them.", "values": {"mean_surface_energy_J_per_m2": 0.44, "work_function_eV": null, "mean_tensile_surface_stress_averaged_over_directions_N_per_m": -0.2, "outer_atoms_move_out_from_slab_middle_A": [{"Hg": -0.94}, {"Hg": -0.94}]}, "structure": {"cell": {"a": 5.587, "c": 10.931}, "sites": [["Cu", "4d", 0, 0.5, 0.25], ["Hg", "2a", 0, 0, 0], ["Sn", "2b", 0, 0, 0.5], ["S", "8i", 0.2399, 0.2399, 0.3588]], "relaxed_in": "r²SCAN", "starting_structure": "a calculated one from the Materials Project", "slab": {"atoms": 48, "thickness_A": 14.9, "surface_cell": {"a": 6.74, "b": 10.39, "gamma": 101.7}}}, "ground_state": {"method": "r²SCAN", "program": "dft", "energy_above_hull_meV_per_atom": 6, "magnetic_order": "none"}, "notes_on_the_results": {"notes": ["The crystal has next to no gap, but the slab has one of 0.38 eV, and its Fermi level is taken at the middle of that. So its levels are unreliable, and aren't given as values.", "Relaxing moves Hg atoms by up to 1.0 Å, so the values are of a face that has rearranged, and may no longer end as it was cut.", "Another cut of this face gives 0.46 J/m².", "Another cut of this face gives 0.55 J/m², as the mean of its two sides."]}, "run_times": {"this_property": ["The learned potential PET-OMat, first guess at the structure, which DFT may not use (8 atoms): 14 s on 4 vCPUs (AMD EPYC).", "The learned potential PET-OMat, screening and relaxations of candidate slabs, 3 runs (at most 112 atoms): from 36 s (1 face) to 3.8 min (13 faces) on 16 vCPUs, summing to 5.3 min.", "r²SCAN relaxation in a fixed cell, 5 runs (cell with vacuum): from 78 s (24 atoms, 36 k-points, 4 steps) to 11 min (48 atoms, 24 k-points, 6 steps) on 16 vCPUs (AMD EPYC), summing to 23 min.", "r²SCAN single point, 7 runs: from 48 s (24 atoms, 100 k-points, cell with vacuum) to 8.4 min (48 atoms, 50 k-points, cell with vacuum) on 16 vCPUs (AMD EPYC), summing to 22 min.", "r²SCAN single point, 3 runs (8 atoms): from 2.5 min (1,200 k-points) to 4.8 min (1,260 k-points) on 4 vCPUs (AMD EPYC), summing to 11 min.", "r²SCAN single point with band energies, 3 runs (cell with vacuum): from 68 s (24 atoms, 100 k-points, bands at 28 k-points) to 19 min (48 atoms, 54 k-points, bands at 17 k-points) on 16 vCPUs (AMD EPYC), summing to 25 min.", "Together these used 21 vCPU-hours.", "These runs were for 5 cuts of its faces together."]}}